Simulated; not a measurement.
{"formula": "Rb2K3NaBr6", "space_group": "C2/m", "property": "orbital make-up of the electronic states", "method": {"name": "r²SCAN+rVV10, with Löwdin's projections of the states", "program": "our DFT code", "known_error": "In our tests on 61 crystals, our DFT code and VASP agreed within 0.05 eV on a centre and 1 point on a share nine times in ten, but another choice of orbitals often changes a share by 10 to 60% of itself, and typically moves a centre by 0.1 eV, or by 0.3 for an early metal's d and 0.7 for a metal's p."}, "notes": ["Our DFT code projects the states on free atoms' orbitals, made orthogonal by Löwdin's method, and our own script averages over energy, so counts and shares are approximate.", "A shell's centre is the mean energy of the middle 80% of its filled states, over all its element's atoms, and its marks are the means around their 10% and 90% points. Its count includes its share of the bonds, so a formally empty shell has one too.", "Energies are from the valence-band top, and states are counted down to −17 eV. A shell may have gaps between its marks, so its centre is a mean and needn't be a level. Weight in a distant band can pull a mark far out, and the centre too.", "The shares of the highest filled and the lowest empty state are means over any states that are degenerate with them. Those within 0.3 eV can differ, since a flatter band nearby can outweigh that state.", "These states are calculated without spin–orbit coupling, which would split Br 4p and Rb 4p.", "The remaining notes are on the crystal's structure and ground state.", "The gap of a halide in r²SCAN+rVV10 is typically 25 to 35% too narrow, by our tests."], "caution": "Some of these results are doubtful; see the notes after them.", "values": {"filled_shells": {"Rb 4p": {"electrons_per_atom": 6.0, "centre_eV": -8.66, "lower_mark_eV": -8.7, "upper_mark_eV": -8.6}, "K 3p": {"electrons_per_atom": 6.0, "centre_eV": -11.51, "lower_mark_eV": -11.7, "upper_mark_eV": -11.4}, "Br 4p": {"electrons_per_atom": 5.8, "centre_eV": -0.53, "lower_mark_eV": -1.0, "upper_mark_eV": -0.2}}, "shares_within_0.3_eV_of_the_valence_band_top_percent": {"Br 4p": 98, "the rest": 2}, "shares_within_0.3_eV_of_the_conduction_band_bottom_percent": {"Br 4p": 2, "the rest": 98}, "shares_of_the_highest_filled_state_percent": {"Br 4p": 99, "the rest": 1}, "shares_of_the_lowest_empty_state_percent": {"the rest": 100}}, "structure": {"cell": {"a": 8.054, "b": 13.931, "c": 7.993, "beta": 109.68}, "sites": [["Rb", "4g", 0, 0.1657, 0], ["K", "2c", 0, 0, 0.5], ["K", "4h", 0, 0.3291, 0.5], ["Na", "2b", 0, 0.5, 0], ["Br", "4i", 0.2748, 0, 0.248], ["Br", "8j", 0.2388, 0.3441, 0.2495]], "relaxed_in": "r²SCAN+rVV10", "starting_structure": "a calculated one from the Alexandria database"}, "ground_state": {"method": "r²SCAN+rVV10", "program": "our DFT code", "energy_above_hull_meV_per_atom": 21, "magnetic_order": "none"}, "notes_on_the_results": {"notes": ["The highest energy at which Rb 4p holds most of the states is −8.60 eV, and the next band begins 7.20 eV above that. The highest energy at which K 3p holds most of the states is −11.35 eV, and the next band begins 2.60 eV above that.", "The rest of the states lies in shells that aren't named, such as most elements' outer s, or in no orbital, as between the atoms. At the conduction-band bottom it is so large that the named shells are a poor description. Most metals' empty p shells aren't projected on, so their neighbours' counts and shares take in part of that weight."]}, "run_times": {"this_property": ["Our DFT code, r²SCAN+rVV10 single point with density of states (12 atoms, 4×4×4 k-mesh, 648-point k-mesh for the density of states): 50 s on 16 vCPUs (Intel Xeon)."]}}